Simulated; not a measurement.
{"material": "ZrZn₂ on GaN(0001)", "family": "contacts to nitride semiconductors", "design": {"semiconductor": "GaN", "face": "(0001)", "contact": "ZrZn2"}, "name": "ZrZn₂ on GaN(0001)", "semiconductor": "GaN", "semiconductor_face": "(0001)", "contact": "ZrZn2", "contact_structure": "relaxed from COD 1540924", "contact_space_group": "Fd-3m", "spin": "none, so any magnetic order is left out", "terminating_element": null, "segregated_element": null, "method": "Periodic cells of alternating semiconductor and contact, each with two interfaces and its own orientation of the contact, which takes the strain. The learned potential PET-MAD chose each cell's endings and arrangement. Our DFT code then relaxed all but the semiconductor's middle in r²SCAN (PAW, 480 eV). A barrier joins r²SCAN's Fermi level to the bulk's HSE06 band edges through the electrostatic potential in that middle, with spin–orbit coupling in the valence edge. It is the named face's, and the interface energy is the mean of that face's and the opposite one's. The interface energy is against the bulk semiconductor and the strained contact, whose strain energy is the learned potential's, at the chemical potentials given, which are in the middle of any range that is left free, and against the pure element for any added atoms. That with no reservoir has each cell at the potentials that favour it least, of those that the two crystals allow. A relaxation has settled once its forces are under 0.12 eV/Å and the next step promises under 0.03 eV, or once they are under 0.35 eV/Å and two steps have gained under 0.03 eV.", "check_against_measurements": {"summary": "This method failed its comparison with measurements on such contacts. Against published electron barriers of 13 contacts on GaN and AlN, it was 1.16 eV off (root mean square), though studies of n-type and p-type layers differ by more than that among themselves. Within one study, the difference between two contacts was 1.00 eV off, which is worse than the 0.42 eV of predicting none. AlGaN₂, BN, most compounds and interface energies are unchecked. That comparison came before the search was made to favour stoichiometric faces, and a rerun of most of its cases was still worse than predicting none. The calculated gaps of GaN and AlN are 3.15 and 5.61 eV, against a measured 3.43 (Liu et al., MRS Proceedings) and 6.02 (Physical Review B 82, 075208, 2010). So these values are this method's, and aren't known to be a real contact's.", "properties": {}}, "notes": ["on this polar face the barrier is rough, as the potential's slope in the semiconductor's middle is followed in a straight line to the face", "every interface is clean and at 0 K; the search lets the outer 3 to 4 Å of each crystal mix, which for a reactive metal can take up most or all of the contact, as that may be only 11 Å thick", "the search is short and can miss the lowest arrangement, and the barriers have no image lowering or band bending", "the k-mesh is shifted to leave out the zone's centre, so states at a band's very edge aren't sampled; a negative barrier means that the Fermi level lies in the band, and its size is rough", "VASP supplied the band edges' small steps from the k-mesh to the true extrema, and the spin–orbit shift", "in choosing the cells, any more or less N than a stoichiometric face has was priced at whichever end of the semiconductor's range of chemical potentials favours it least", "the search could add or remove outer atoms, so the element that meets the contact needn't be the one that usually ends this face"], "caution": "Some of these results are doubtful; see the notes after them.", "electron_barrier_eV": 0.42, "hole_barrier_eV": 2.74, "hse06_band_gap_eV": 3.15, "interface_energy_J_per_m2": -0.62, "interface_energy_with_no_reservoir_J_per_m2": 0.39, "values_are": "means over the cells", "cells_without_a_result": 0, "barrier_standard_error_eV": 0.27, "barrier_standard_error_is": "from the 0.27 eV by which such a contact's cells usually scatter", "chemical_potentials_against_the_elements_eV": {"Ga": -0.65, "N": -0.65, "Zr": -0.5, "Zn": -0.25}, "cells": [{"contact_face": "(111)", "contact_strains_percent": [6.4, 6.4], "area_angstrom2": 26.4, "formula": "Ga23N27Zn13Zr8", "electron_barrier_eV": 0.42, "hole_barrier_eV": 2.74, "interface_energy_J_per_m2": -0.62, "rough_electron_barrier_at_the_opposite_face_eV": 1.18, "k_mesh": [6, 6, 1], "largest_force_eV_per_angstrom": 0.241, "relaxation_settled": true, "thickest_mixed_layer_angstrom": 0.0, "contact_atoms": 21, "contact_atoms_over_3.6_angstrom_from_the_semiconductors": 10, "structure_from_the_learned_potential": {"lattice_angstrom": [[0.0, 5.523, 0.0], [-4.783, -2.761, 0.0], [-1.604, -2.769, 35.633]], "species": ["Zn", "Zn", "Zn", "Zr", "Zn", "Zr", "N", "N", "N", "Ga", "Ga", "N", "N", "N", "Ga", "Ga", "Ga", "N", "N", "N", "Ga", "Ga", "Ga", "N", "N", "N", "Ga", "Ga", "Ga", "N", "N", "N", "Ga", "Ga", "Ga", "N", "N", "N", "Ga", "Ga", "Ga", "N", "N", "N", "Ga", "Ga", "Ga", "N", "N", "N", "Ga", "Ga", "Ga", "N", "N", "N", "Zr", "Zn", "Zr", "Zn", "Zn", "Zn", "Zr", "Zn", "Zr", "Zn", "Zn", "Zn", "Zr", "Zn", "Zr"], "cartesian_positions_angstrom": [[-2.331, 0.469, -14.358], [-0.028, 4.57, -14.358], [-2.41, 3.289, -14.356], [0.006, 1.851, -12.566], [-3.18, 1.856, -12.53], [-1.591, 4.602, -10.52], [-4.604, -2.604, -10.82], [-3.409, 0.073, -10.821], [-1.545, 2.526, -10.822], [-3.187, 1.84, -9.984], [-4.78, -0.922, -9.865], [-1.59, -0.92, -8.267], [-3.186, 1.841, -8.084], [-4.78, -0.919, -7.998], [-0.025, 5.492, -7.442], [-3.143, -0.008, -7.442], [-1.605, 2.803, -7.442], [-3.174, -0.001, -5.518], [-0.007, -0.011, -5.518], [-1.598, 2.775, -5.519], [0.002, 1.842, -4.865], [-1.593, -0.919, -4.84], [-3.186, 1.842, -4.855], [0.0, 1.841, -2.917], [-1.594, -0.92, -2.917], [-3.188, 1.841, -2.917], [-3.188, 0.0, -2.277], [0.0, 0.0, -2.277], [-1.594, 2.761, -2.277], [-3.188, 0.0, -0.32], [0.0, 0.0, -0.32], [-1.594, 2.761, -0.32], [0.0, 1.841, 0.32], [-1.594, -0.92, 0.32], [-3.188, 1.841, 0.32], [0.0, 1.841, 2.277], [-1.594, -0.92, 2.277], [-3.188, 1.841, 2.277], [-3.188, 0.0, 2.917], [0.0, 0.0, 2.917], [-1.594, 2.761, 2.917], [-3.187, -0.005, 4.881], [-0.005, -0.001, 4.881], [-1.594, 2.764, 4.881], [-0.001, 1.841, 5.495], [-1.595, -0.92, 5.514], [-3.189, 1.84, 5.486], [-3.191, 1.839, 7.443], [-0.002, 1.84, 7.465], [-1.597, -0.922, 7.508], [-1.603, 2.734, 8.081], [-4.76, 2.768, 8.08], [-3.211, 0.017, 8.083], [-1.651, 2.689, 10.044], [-4.698, 2.749, 10.043], [-3.226, 0.078, 10.048], [-1.596, -0.922, 10.784], [-0.005, 1.838, 10.904], [-3.192, 1.841, 11.118], [-0.754, 3.194, 13.294], [-0.806, 0.52, 13.294], [-3.243, -0.95, 13.296], [-3.194, 1.842, 14.621], [-1.599, -0.918, 15.247], [-0.004, 1.842, 15.778], [-2.398, 3.223, 17.251], [-2.397, 0.467, 17.252], [-4.783, 1.845, 17.252], [-0.005, 1.848, 18.732], [-3.194, 1.845, 19.266], [-1.598, -0.914, 19.876]]}, "structure_relaxed_in_r2scan": {"lattice_angstrom": [[0.0, 5.523, 0.0], [-4.783, -2.761, 0.0], [-1.44, -2.88, 35.488]], "species": ["Zn", "Zn", "Zn", "Zr", "Zn", "Zr", "N", "N", "N", "Ga", "Ga", "N", "N", "N", "Ga", "Ga", "Ga", "N", "N", "N", "Ga", "Ga", "Ga", "N", "N", "N", "Ga", "Ga", "Ga", "N", "N", "N", "Ga", "Ga", "Ga", "N", "N", "N", "Ga", "Ga", "Ga", "N", "N", "N", "Ga", "Ga", "Ga", "N", "N", "N", "Ga", "Ga", "Ga", "N", "N", "N", "Zr", "Zn", "Zr", "Zn", "Zn", "Zn", "Zr", "Zn", "Zr", "Zn", "Zn", "Zn", "Zr", "Zn", "Zr"], "cartesian_positions_angstrom": [[-2.539, 0.578, -14.225], [-0.224, 4.651, -14.216], [-2.592, 3.353, -14.226], [-0.079, 1.959, -12.581], [-3.42, 1.987, -12.363], [-1.599, 4.604, -11.041], [-4.585, -2.604, -10.813], [-3.421, 0.082, -10.794], [-1.543, 2.524, -10.789], [-3.173, 1.83, -9.914], [-4.77, -0.927, -9.84], [-1.59, -0.924, -8.247], [-3.187, 1.839, -8.036], [-4.777, -0.924, -7.977], [-0.06, 5.475, -7.459], [-3.114, -0.034, -7.46], [-1.598, 2.834, -7.462], [-3.18, -0.002, -5.504], [-0.003, -0.012, -5.504], [-1.593, 2.77, -5.505], [0.002, 1.838, -4.885], [-1.594, -0.921, -4.858], [-3.184, 1.84, -4.878], [0.0, 1.841, -2.917], [-1.594, -0.92, -2.917], [-3.188, 1.841, -2.917], [-3.188, 0.0, -2.277], [0.0, 0.0, -2.277], [-1.594, 2.761, -2.277], [-3.188, 0.0, -0.32], [0.0, 0.0, -0.32], [-1.594, 2.761, -0.32], [0.0, 1.841, 0.32], [-1.594, -0.92, 0.32], [-3.188, 1.841, 0.32], [0.0, 1.841, 2.277], [-1.594, -0.92, 2.277], [-3.188, 1.841, 2.277], [-3.188, 0.0, 2.917], [0.0, 0.0, 2.917], [-1.594, 2.761, 2.917], [-3.186, -0.007, 4.874], [-0.001, 0.002, 4.874], [-1.596, 2.767, 4.874], [-0.002, 1.843, 5.506], [-1.592, -0.919, 5.522], [-3.188, 1.838, 5.497], [-3.188, 1.841, 7.441], [-0.0, 1.841, 7.464], [-1.596, -0.92, 7.493], [-1.598, 2.738, 8.1], [-4.761, 2.769, 8.097], [-3.208, 0.016, 8.101], [-1.642, 2.711, 10.04], [-4.711, 2.746, 10.034], [-3.212, 0.07, 10.041], [-1.594, -0.916, 10.809], [-0.004, 1.836, 10.969], [-3.189, 1.844, 11.095], [-0.737, 3.177, 13.281], [-0.842, 0.55, 13.282], [-3.282, -1.003, 13.275], [-3.214, 1.821, 14.579], [-1.626, -0.94, 15.218], [-0.031, 1.829, 15.77], [-2.43, 3.202, 17.225], [-2.44, 0.447, 17.226], [-4.807, 1.826, 17.229], [-0.05, 1.826, 18.692], [-3.214, 1.829, 19.253], [-1.629, -0.948, 19.774]]}}], "notes_on_the_results": {"notes": ["in cell 1 the two interfaces together hold much more N than the semiconductor's formula gives, as the search could add and remove atoms; a real contact with less N to draw on could have another barrier", "a negative interface energy may mean that the two crystals gain by reacting, or may come from where a free chemical potential was put in its range. The barrier is that of the arrangements found, and another search could give a different one", "the search could add or remove atoms at the chemical potentials given, as if from a reservoir, and the interface energy includes what that gained; had the two crystals been their only source, with pure elements left over, the same cells would give 0.39 J/m², or less if those elements reacted in turn"]}, "run_times": ["structure search with the learned potential PET-MAD, 2 runs (71 to 173 atoms): 485 to 700 s each on 16 vCPUs (AMD EPYC, Intel Xeon).", "r²SCAN relaxation in our DFT code (71 atoms): 367 s on 16 vCPUs (Intel Xeon).", "r²SCAN single point in our DFT code (71 atoms): 371 s on 16 vCPUs (Intel Xeon)."]}